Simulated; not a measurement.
{"formula": "CdTe", "space_group": "F-43m", "property": "point defect", "of": {"defect": "interstitial Cu"}, "method": {"name": "HSE06 supercell at one k-point, with the atoms relaxed from where r²SCAN+rVV10 left them after a search in PBEsol, and corrected for its size, with r²SCAN+rVV10's changes of energy in a larger supercell of 128 atoms", "program": "VASP 6.6.1, with our DFT code for the band gap and the permittivities, and pydefect 0.10.1 for the correction", "known_error": "This sort of defect wasn't checked systematically, but donors' levels deeper than 0.1 eV were 0.3 eV from measured ones on average, and anion vacancies' 0.5 eV; those tests had no larger supercell and no relaxation in the hybrid. This method failed a later check on impurities of many sorts, though it would have passed without the cases in Ge. It missed 11 of 52 measured levels, and we allowed at most a fifth. With each missed one put at a band edge, it was off by 17% of the gap on average, and a guess of mid-gap by 24%. That leaves out 54 more, which it hadn't settled or hadn't been run for. Of the 33 in hosts other than Ge it missed 2, and was off by 9%, against that guess's 24%."}, "notes": ["Charges from +3 to −1 were calculated, in a supercell of 54 atoms whose images lie 13.8 Å apart. There, at one mean-value k-point, away from Γ, VASP relaxed 13 defect structures with PBEsol, and then, with r²SCAN+rVV10, the best at each charge that the defect held. A relaxation stops, often at its first step in the second functional, once it is predicted to gain under 4 meV more in the first or 8 meV in the second, and that gain is counted. One that runs out of steps may have up to 50 meV left. The size correction (after Kumagai and Oba) uses a static permittivity of 10.5.", "Where Cu has a partly filled d or f shell, its levels are less sure, since its starting structures and spins are r²SCAN's, and a hybrid too can misplace such a shell.", "Only the nearest neighbours are listed, so longer bonds may be left out.", "A shallow level's depth isn't the hybrid's own, since the model takes its mass and permittivity from the study in r²SCAN.", "The remaining notes are on the crystal's structure and ground state.", "Without spin–orbit coupling, a narrow gap in r²SCAN+rVV10 of a compound of Sb, Te, Hg or Tl can be too wide as well as too narrow.", "With spin–orbit coupling a gap in r²SCAN+rVV10 is usually too narrow, so it needn't be nearer the real one than the gap without."], "caution": "Some of these results are doubtful; see the notes after them.", "values": {"host_band_gap_eV": 1.57, "stable_charges": [1, 0], "transition_levels": [{"charges": "+1/0", "above_valence_band_eV": 1.56, "below_conduction_band_eV": 0.01, "kind": "shallow donor"}]}, "structure": {"cell": {"a": 6.52}, "sites": [["Cd", "4a", 0, 0, 0], ["Te", "4c", 0.25, 0.25, 0.25]], "relaxed_in": "r²SCAN+rVV10", "starting_structure": "a measured one from the Crystallography Open Database"}, "ground_state": {"method": "r²SCAN+rVV10", "program": "our DFT code", "energy_above_hull_meV_per_atom": 0, "magnetic_order": "none"}, "notes_on_the_results": {"notes": ["VASP then relaxed the perfect cell and four of the defect's structures in HSE06, on the same lattice but without dispersion forces. The perfect cell's atoms hardly moved. The valence-band top is the perfect cell's highest level, moved by r²SCAN's step from its k-point to the true top, and the gap of 1.6 eV is HSE06's by our DFT code. These values leave out spin–orbit coupling, which narrows the ground state's gap by 0.26 eV.", "With r²SCAN+rVV10, VASP also relaxed the states that are stable or nearly so in a larger supercell, of 128 atoms whose images lie 18.4 Å apart, and corrected them likewise. That changed their energies by +0.01 eV at +1. HSE06 wasn't run in that cell, and its energies at those charges are given the same changes.", "As the Fermi level rises through the gap, the defect's charge goes from +1 to 0. (+1/0) is shallow: no deeper state of its electron was found, and a hydrogen-like model with a calculated band mass of 0.11 free-electron masses binds it by roughly 0.013 eV. No negative state was found to be stable in the gap.", "Counting from the valence-band top, the study from r²SCAN+rVV10's energies, in the same gap, has (+1/0) shallow, about 0.013 eV from the conduction-band bottom by a hydrogen-like model.", "At a charge of +1, it has 3 Te at 2.65 Å and 3 Cd at 2.89 Å.", "The defect's own relaxation in HSE06 gained 0.01 eV at +1, 0.01 eV at 0 and 0.01 eV at −1.", "These further numbers aren't settled. Another state at a charge of 0 isn't counted, since some of the charge is in a band. If it is counted, then by HSE06's own states, at +1, 0 and −1, (+1/0) lies 0.67 eV inside the conduction band. The energy of so spread an electron depends on the cell. At its one k-point, the perfect crystal's lowest empty level lies 0.95 eV above the conduction-band bottom, and the electron gains up to 0.07 eV by exchange with itself."]}, "run_times": {"this_property": ["Our DFT code, r²SCAN single point, 2 runs (2 atoms): 2 s (5×5×5 k-mesh) and 3 s (8×8×8 k-mesh) on 4 vCPUs (Intel Xeon 6975P-C).", "Our DFT code, r²SCAN single point with band energies, 3 runs (2 atoms): from 3 s (7×7×7 k-mesh, bands at 4 k-points) to 5 s (5×5×5 k-mesh, bands at 2 k-points) on 4 vCPUs, summing to 12 s.", "Our DFT code, HSE06 single point (2 atoms, 6×6×6 k-mesh): 4 s on 16 vCPUs (AMD EPYC).", "Our DFT code, r²SCAN DFPT Γ-point phonons, permittivity and Born charges with their ground state (2 atoms, 7×7×7 k-mesh, 10×10×10 k-mesh for the density and further k-points of its own for the field's response): 36 s on 4 vCPUs (AMD EPYC).", "pydefect, finite-size charge corrections, 16 runs: 2 s each on 4 vCPUs, summing to 32 s.", "Its runs, timed or not, include those on the perfect crystal, and the semilocal search for the defect's structures."]}}